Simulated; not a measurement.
{"material": "β-Al₀.₂₅Ga₁.₇₅O₃/β-Al₀.₇₅In₀.₅Ga₀.₇₅O₃ on β-Ga₂O₃(010)", "family": "junctions of β-Ga₂O₃'s alloys", "design": {"substrate": "beta-Ga2O3", "face": "010", "first": "beta-Al0.25Ga1.75O3", "second": "beta-Al0.75In0.5Ga0.75O3"}, "junction": "β-Al₀.₂₅Ga₁.₇₅O₃/β-Al₀.₇₅In₀.₅Ga₀.₇₅O₃ on β-Ga₂O₃(010)", "structure": "β-gallia", "substrate": "β-Ga₂O₃", "face": "(010)", "method": {"program": "dft", "version": "0.2.0 for most permittivities and relaxations of superlattices", "settings": "PAW at 520 eV. Each layer is relaxed in r²SCAN as a strained bulk crystal. Its band edges are those of a dielectric-dependent hybrid, which is PBE0 with its share of exact exchange set once to the inverse of the layer's electronic permittivity in r²SCAN. r²SCAN adds the shifts from a finer k-mesh and from spin–orbit coupling. The potentials at the atoms of an r²SCAN superlattice line up the two layers, whose middles are held while the interfaces relax, and the barriers are the mean of its two interfaces'."}, "check_against_measurements": {"summary": "The barrier for electrons was compared with 10 measured junctions of β-(Al,Ga)₂O₃ on β-Ga₂O₃ (Bhuiyan et al., 2020, 2021 and 2023; Wakabayashi et al., 2018), each a valence offset from photoemission plus measured gaps, with up to 52% Al, which was rounded to eighths. Its mean error was 0.07 eV in a value and 0.12 eV in a change between two junctions, but nine of the ten come from one laboratory and are uncertain by 0.15 to 0.2 eV, and four are on (100), which isn't offered here since its calculated value depends by up to 0.2 eV on where the alloy's cell is cut. The barrier for holes, on which the type of alignment rests, failed its check, and the face's effect, alloys with In or more Al, other substrates and the gaps are unchecked.", "properties": {"barrier for electrons": {"bar": "met", "least_change_taken_as_resolved": "0.2 eV"}}, "failed": {"barrier for holes": "an error in a change of 0.133 eV, against a bar of 0.06 and 0.125 for predicting no change"}}, "warnings": "An alloy is one small ordered cell, the interfaces are undoped, and the atoms don't vibrate. Whether a layer could be grown, or would relax its strain, separate or take another structure, is untested.", "definitions": "The barrier for electrons is the second layer's conduction edge less the first's, and that for holes is the first's valence edge less the second's. Of the four methods, the last is the result, and the only one that the check against measurements speaks of. The substrate only sets the lattice in the plane. Strain is positive under tension, against a lattice that in an alloy is interpolated linearly between calculated ones.", "barriers_from_the_first_layer_into_the_second_eV": {"r²SCAN": {"electrons": -0.235, "holes": -0.084}, "HSE06": {"electrons": -0.297, "holes": -0.094}, "dielectric-dependent hybrid": {"electrons": -0.264, "holes": -0.017}, "that hybrid with spin–orbit coupling": {"electrons": -0.264, "holes": -0.016}}, "calculated_alignment": "between straddling and staggered, as one barrier is under 0.1 eV", "layers": [{"material": "β-Al₀.₂₅Ga₁.₇₅O₃", "is_an_ordered_model_of_an_alloy": true, "strains_along_the_cell_vectors_in_the_plane_percent": [0.41, 0.46], "principal_strains_in_the_plane_percent": [0.41, 0.48], "strain_along_the_growth_percent": -0.43, "mean_bonds_A": {"Al–O": 1.945, "Ga–O": 1.997, "Ga–O in tetrahedra": 1.846}, "electronic_permittivity_r2scan": 3.67, "share_of_exact_exchange": 0.272, "orbitals_of_the_edges_r2scan": {"valence": {"O 2p": 0.985, "Ga 4p": 0.006, "Ga 3d": 0.006}, "conduction": {"O 2s": 0.312, "O 2p": 0.026, "Al 3s": 0.039, "Ga 4s": 0.607, "Ga 4p": 0.015}}, "gap_eV": {"r²SCAN": 3.154, "HSE06": 4.292, "dielectric-dependent hybrid": 5.239, "that hybrid with spin–orbit coupling": 5.24}, "structure_before_relaxing_A": {"symbols": ["O", "O", "O", "O", "O", "O", "O", "O", "O", "O", "O", "O", "Al", "Ga", "Ga", "Ga", "Ga", "Ga", "Ga", "Ga"], "cell": [[5.809, 0.0, 0.0], [-2.925066, 11.899769, 0.0], [0.0, 0.0, 3.014985]], "positions": [[0.156354, 1.963462, 0.0], [2.764431, 2.05866, 0.0], [0.04208, 5.902285, 0.0], [2.841854, 5.997484, 0.0], [0.119503, 9.841109, 0.0], [2.72758, 9.936307, 0.0], [4.304387, 0.047599, 1.507493], [1.582036, 3.891225, 1.507493], [4.190113, 3.986423, 1.507493], [-1.306179, 7.913346, 1.507493], [1.301898, 8.008545, 1.507493], [-1.420453, 11.85217, 1.507493], [2.990452, 4.045922, 0.0], [-0.106518, 7.853848, 0.0], [1.356015, 1.903963, 1.507493], [1.527919, 9.995806, 1.507493], [4.354899, 1.070979, 0.0], [-1.470965, 10.82879, 0.0], [-0.008432, 4.878905, 1.507493], [2.892366, 7.020864, 1.507493]]}, "structure_after_relaxing_A": {"symbols": ["O", "O", "O", "O", "O", "O", "O", "O", "O", "O", "O", "O", "Al", "Ga", "Ga", "Ga", "Ga", "Ga", "Ga", "Ga"], "cell": [[5.809, 0.0, 0.0], [-2.925066, 11.899769, 0.0], [0.0, 0.0, 3.009877]], "positions": [[0.160487, 1.993425, 0.0], [2.79136, 2.129432, 0.0], [0.03143, 5.880489, 0.0], [2.842587, 5.92308, 0.0], [0.115785, 9.829417, 0.0], [2.735962, 9.956781, 0.0], [4.311138, 0.058715, 1.504938], [1.615019, 3.909708, 1.504938], [4.132336, 4.01775, 1.504938], [-1.324289, 7.877501, 1.504938], [1.308981, 7.993755, 1.504938], [-1.411767, 11.883042, 1.504938], [2.973799, 4.062206, 0.0], [-0.103024, 7.811971, 0.0], [1.385064, 1.917858, 1.504938], [1.520453, 10.008525, 1.504938], [4.359147, 1.108296, 0.0], [-1.46156, 10.830242, 0.0], [-0.025392, 4.829126, 1.504938], [2.881826, 6.976373, 1.504938]]}}, {"material": "β-Al₀.₇₅In₀.₅Ga₀.₇₅O₃", "is_an_ordered_model_of_an_alloy": true, "strains_along_the_cell_vectors_in_the_plane_percent": [-0.58, -1.57], "principal_strains_in_the_plane_percent": [-2.19, -0.32], "strain_along_the_growth_percent": 1.06, "mean_bonds_A": {"In–O": 2.129, "Al–O": 1.969, "Al–O in tetrahedra": 1.795, "Ga–O in tetrahedra": 1.834}, "electronic_permittivity_r2scan": 3.53, "share_of_exact_exchange": 0.284, "orbitals_of_the_edges_r2scan": {"valence": {"O 2p": 0.988, "Ga 3d": 0.006}, "conduction": {"O 2s": 0.274, "O 2p": 0.111, "In 5s": 0.217, "In 5p": 0.017, "Al 3s": 0.091, "Al 3p": 0.006, "Ga 4s": 0.274, "Ga 4p": 0.01}}, "gap_eV": {"r²SCAN": 2.834, "HSE06": 3.902, "dielectric-dependent hybrid": 4.958, "that hybrid with spin–orbit coupling": 4.96}, "structure_before_relaxing_A": {"symbols": ["O", "O", "O", "O", "O", "O", "O", "O", "O", "O", "O", "O", "In", "In", "Al", "Al", "Al", "Ga", "Ga", "Ga"], "cell": [[5.809, 0.0, 0.0], [-2.925066, 11.899769, 0.0], [0.0, 0.0, 3.107559]], "positions": [[0.156354, 1.963462, 0.0], [2.764431, 2.05866, 0.0], [0.04208, 5.902285, 0.0], [2.841854, 5.997484, 0.0], [0.119503, 9.841109, 0.0], [2.72758, 9.936307, 0.0], [4.304387, 0.047599, 1.553779], [1.582036, 3.891225, 1.553779], [4.190113, 3.986423, 1.553779], [-1.306179, 7.913346, 1.553779], [1.301898, 8.008545, 1.553779], [-1.420453, 11.85217, 1.553779], [2.990452, 4.045922, 0.0], [-0.106518, 7.853848, 0.0], [1.356015, 1.903963, 1.553779], [1.527919, 9.995806, 1.553779], [4.354899, 1.070979, 0.0], [-1.470965, 10.82879, 0.0], [-0.008432, 4.878905, 1.553779], [2.892366, 7.020864, 1.553779]]}, "structure_after_relaxing_A": {"symbols": ["O", "O", "O", "O", "O", "O", "O", "O", "O", "O", "O", "O", "In", "In", "Al", "Al", "Al", "Ga", "Ga", "Ga"], "cell": [[5.809, 0.0, 0.0], [-2.925066, 11.899769, 0.0], [0.0, 0.0, 3.116755]], "positions": [[0.145768, 1.763473, 0.0], [2.730091, 1.828496, 0.0], [0.08086, 5.777494, -0.0], [2.831987, 6.11677, 0.0], [0.20731, 10.056605, -0.0], [2.676841, 10.110533, 0.0], [4.335974, 0.114774, 1.558378], [1.464657, 3.661762, 1.558378], [4.296763, 3.858793, 1.558378], [-1.407776, 8.064167, 1.558378], [1.417323, 8.223108, 1.558378], [-1.449394, 11.843774, 1.558378], [2.943137, 3.968945, 0.0], [-0.047449, 7.909539, -0.0], [1.278497, 1.741991, 1.558378], [1.56791, 10.180794, 1.558378], [4.339036, 0.994394, 0.0], [-1.466101, 10.881719, -0.0], [0.01287, 4.787979, 1.558378], [2.881037, 7.112582, 1.558378]]}}], "superlattice": {"thicknesses_A": {"β-Al₀.₂₅Ga₁.₇₅O₃": 10.5, "β-Al₀.₇₅In₀.₅Ga₀.₇₅O₃": 10.9}, "atoms_held": [2, 5, 9, 12, 16, 19, 22, 25, 29, 32, 36, 39, 44, 47, 50, 53, 58, 61, 64, 67, 71, 74, 78, 81, 85, 88, 93, 96, 100, 103, 107, 110, 113, 116, 121, 124, 127, 130, 135, 138], "structure_before_relaxing_A": {"symbols": ["O", "O", "O", "O", "O", "O", "O", "O", "O", "O", "O", "O", "O", "O", "O", "O", "O", "O", "O", "O", "O", "O", "O", "O", "O", "O", "O", "O", "O", "O", "O", "O", "O", "O", "O", "O", "O", "O", "O", "O", "O", "O", "Al", "Al", "Al", "Al", "Ga", "Ga", "Ga", "Ga", "Ga", "Ga", "Ga", "Ga", "Ga", "Ga", "Ga", "Ga", "Ga", "Ga", "Ga", "Ga", "Ga", "Ga", "Ga", "Ga", "Ga", "Ga", "Ga", "Ga", "O", "O", "O", "O", "O", "O", "O", "O", "O", "O", "O", "O", "O", "O", "O", "O", "O", "O", "O", "O", "O", "O", "O", "O", "O", "O", "O", "O", "O", "O", "O", "O", "O", "O", "O", "O", "O", "O", "O", "O", "O", "O", "In", "In", "In", "In", "In", "In", "In", "Al", "Al", "Al", "Al", "Al", "Al", "Al", "Al", "Al", "Al", "Ga", "Ga", "Ga", "Ga", "Ga", "Ga", "Ga", "Ga", "Ga", "Ga", "Ga"], "cell": [[5.809, 0.0, 0.0], [-2.925066, 11.899769, 0.0], [0.0, 0.0, 21.443212]], "positions": [[0.160487, 1.993425, 0.0], [0.160487, 1.993425, 3.009877], [0.160487, 1.993425, 6.019754], [0.160487, 1.993425, 9.029631], [2.79136, 2.129432, 3.009877], [2.79136, 2.129432, 6.019754], [2.79136, 2.129432, 9.029631], [0.03143, 5.880489, 0.0], [0.03143, 5.880489, 3.009877], [0.03143, 5.880489, 6.019754], [0.03143, 5.880489, 9.029631], [2.842587, 5.92308, 3.009877], [2.842587, 5.92308, 6.019754], [2.842587, 5.92308, 9.029631], [0.115785, 9.829417, 0.0], [0.115785, 9.829417, 3.009877], [0.115785, 9.829417, 6.019754], [0.115785, 9.829417, 9.029631], [2.735962, 9.956781, 3.009877], [2.735962, 9.956781, 6.019754], [2.735962, 9.956781, 9.029631], [4.311138, 0.058715, 1.504938], [4.311138, 0.058715, 4.514815], [4.311138, 0.058715, 7.524692], [1.615019, 3.909708, 1.504938], [1.615019, 3.909708, 4.514815], [1.615019, 3.909708, 7.524692], [1.615019, 3.909708, 10.534569], [4.132336, 4.01775, 1.504938], [4.132336, 4.01775, 4.514815], [4.132336, 4.01775, 7.524692], [-1.324289, 7.877501, 1.504938], [-1.324289, 7.877501, 4.514815], [-1.324289, 7.877501, 7.524692], [-1.324289, 7.877501, 10.534569], [1.308981, 7.993755, 1.504938], [1.308981, 7.993755, 4.514815], [1.308981, 7.993755, 7.524692], [-1.411767, 11.883042, 1.504938], [-1.411767, 11.883042, 4.514815], [-1.411767, 11.883042, 7.524692], [-1.411767, 11.883042, 10.534569], [2.973799, 4.062206, 0.0], [2.973799, 4.062206, 3.009877], [2.973799, 4.062206, 6.019754], [2.973799, 4.062206, 9.029631], [-0.103024, 7.811971, 3.009877], [-0.103024, 7.811971, 6.019754], [-0.103024, 7.811971, 9.029631], [1.385064, 1.917858, 1.504938], [1.385064, 1.917858, 4.514815], [1.385064, 1.917858, 7.524692], [1.520453, 10.008525, 1.504938], [1.520453, 10.008525, 4.514815], [1.520453, 10.008525, 7.524692], [1.520453, 10.008525, 10.534569], [4.359147, 1.108296, 0.0], [4.359147, 1.108296, 3.009877], [4.359147, 1.108296, 6.019754], [4.359147, 1.108296, 9.029631], [-1.46156, 10.830242, 3.009877], [-1.46156, 10.830242, 6.019754], [-1.46156, 10.830242, 9.029631], [-0.025392, 4.829126, 1.504938], [-0.025392, 4.829126, 4.514815], [-0.025392, 4.829126, 7.524692], [2.881826, 6.976373, 1.504938], [2.881826, 6.976373, 4.514815], [2.881826, 6.976373, 7.524692], [2.881826, 6.976373, 10.534569], [0.145768, 1.763473, 12.092947], [0.145768, 1.763473, 15.209702], [0.145768, 1.763473, 18.326457], [2.730091, 1.828496, 12.092947], [2.730091, 1.828496, 15.209702], [2.730091, 1.828496, 18.326457], [2.730091, 1.828496, -0.0], [0.08086, 5.777494, 12.092947], [0.08086, 5.777494, 15.209702], [0.08086, 5.777494, 18.326457], [2.831987, 6.11677, 12.092947], [2.831987, 6.11677, 15.209702], [2.831987, 6.11677, 18.326457], [2.831987, 6.11677, -0.0], [0.20731, 10.056605, 12.092947], [0.20731, 10.056605, 15.209702], [0.20731, 10.056605, 18.326457], [2.676841, 10.110533, 12.092947], [2.676841, 10.110533, 15.209702], [2.676841, 10.110533, 18.326457], [2.676841, 10.110533, -0.0], [4.335974, 0.114774, 10.53457], [4.335974, 0.114774, 13.651325], [4.335974, 0.114774, 16.76808], [4.335974, 0.114774, 19.884835], [1.464657, 3.661762, 13.651325], [1.464657, 3.661762, 16.76808], [1.464657, 3.661762, 19.884835], [4.296763, 3.858793, 10.53457], [4.296763, 3.858793, 13.651325], [4.296763, 3.858793, 16.76808], [4.296763, 3.858793, 19.884835], [-1.407776, 8.064167, 13.651325], [-1.407776, 8.064167, 16.76808], [-1.407776, 8.064167, 19.884835], [1.417323, 8.223108, 10.53457], [1.417323, 8.223108, 13.651325], [1.417323, 8.223108, 16.76808], [1.417323, 8.223108, 19.884835], [-1.449394, 11.843774, 13.651325], [-1.449394, 11.843774, 16.76808], [-1.449394, 11.843774, 19.884835], [2.943137, 3.968945, 12.092947], [2.943137, 3.968945, 15.209702], [2.943137, 3.968945, 18.326457], [-0.047449, 7.909539, 12.092947], [-0.047449, 7.909539, 15.209702], [-0.047449, 7.909539, 18.326457], [-0.047449, 7.909539, -0.0], [1.278497, 1.741991, 10.53457], [1.278497, 1.741991, 13.651325], [1.278497, 1.741991, 16.76808], [1.278497, 1.741991, 19.884835], [1.56791, 10.180794, 13.651325], [1.56791, 10.180794, 16.76808], [1.56791, 10.180794, 19.884835], [4.339036, 0.994394, 12.092947], [4.339036, 0.994394, 15.209702], [4.339036, 0.994394, 18.326457], [-1.466101, 10.881719, 12.092947], [-1.466101, 10.881719, 15.209702], [-1.466101, 10.881719, 18.326457], [-1.466101, 10.881719, -0.0], [0.01287, 4.787979, 10.53457], [0.01287, 4.787979, 13.651325], [0.01287, 4.787979, 16.76808], [0.01287, 4.787979, 19.884835], [2.881037, 7.112582, 13.651325], [2.881037, 7.112582, 16.76808], [2.881037, 7.112582, 19.884835]]}, "structure_after_relaxing_A": {"symbols": ["O", "O", "O", "O", "O", "O", "O", "O", "O", "O", "O", "O", "O", "O", "O", "O", "O", "O", "O", "O", "O", "O", "O", "O", "O", "O", "O", "O", "O", "O", "O", "O", "O", "O", "O", "O", "O", "O", "O", "O", "O", "O", "Al", "Al", "Al", "Al", "Ga", "Ga", "Ga", "Ga", "Ga", "Ga", "Ga", "Ga", "Ga", "Ga", "Ga", "Ga", "Ga", "Ga", "Ga", "Ga", "Ga", "Ga", "Ga", "Ga", "Ga", "Ga", "Ga", "Ga", "O", "O", "O", "O", "O", "O", "O", "O", "O", "O", "O", "O", "O", "O", "O", "O", "O", "O", "O", "O", "O", "O", "O", "O", "O", "O", "O", "O", "O", "O", "O", "O", "O", "O", "O", "O", "O", "O", "O", "O", "O", "O", "In", "In", "In", "In", "In", "In", "In", "Al", "Al", "Al", "Al", "Al", "Al", "Al", "Al", "Al", "Al", "Ga", "Ga", "Ga", "Ga", "Ga", "Ga", "Ga", "Ga", "Ga", "Ga", "Ga"], "cell": [[5.809, 0.0, 0.0], [-2.925066, 11.899769, 0.0], [0.0, 0.0, 21.443212]], "positions": [[0.19445, 1.892209, -0.114551], [0.164344, 1.992054, 2.985346], [0.160487, 1.993425, 6.019754], [0.207689, 1.900275, 9.110322], [2.785471, 2.115849, 3.011293], [2.79136, 2.129432, 6.019754], [2.77287, 2.078432, 9.055448], [0.049316, 5.772801, -0.026263], [0.026516, 5.870189, 2.99165], [0.03143, 5.880489, 6.019754], [0.055003, 5.914331, 9.029071], [2.815279, 5.888241, 3.025303], [2.842587, 5.92308, 6.019754], [2.823543, 5.895048, 9.039209], [0.183642, 10.000597, -0.102563], [0.125848, 9.840401, 2.998186], [0.115785, 9.829417, 6.019754], [0.12958, 9.869721, 9.031822], [2.730553, 10.002496, 3.000659], [2.735962, 9.956781, 6.019754], [2.732482, 10.013762, 9.057539], [4.32563, 0.094554, 1.465126], [4.311138, 0.058715, 4.514815], [4.321114, 0.081145, 7.544856], [1.604241, 3.868416, 1.486092], [1.615019, 3.909708, 4.514815], [1.606248, 3.895828, 7.525651], [1.546037, 3.770799, 10.438609], [4.107095, 3.993671, 1.5275], [4.132336, 4.01775, 4.514815], [4.137078, 4.012618, 7.494434], [-1.410678, 7.908042, 1.637586], [-1.324289, 7.877501, 4.514815], [-1.331928, 7.876168, 7.503412], [-1.365854, 7.951339, 10.402156], [1.363848, 8.038966, 1.578663], [1.308981, 7.993755, 4.514815], [1.318344, 8.006223, 7.517612], [-1.411749, 11.865624, 1.489567], [-1.411767, 11.883042, 4.514815], [-1.405759, 11.87207, 7.522101], [-1.416361, 11.886812, 10.562664], [2.943048, 3.992158, 0.046528], [2.964225, 4.030105, 3.033062], [2.973799, 4.062206, 6.019754], [2.956898, 4.004882, 8.95907], [-0.094041, 7.825915, 3.044303], [-0.103024, 7.811971, 6.019754], [-0.083804, 7.864789, 8.974882], [1.366674, 1.873736, 1.45101], [1.385064, 1.917858, 4.514815], [1.372844, 1.886899, 7.552932], [1.572523, 10.071818, 1.460792], [1.520453, 10.008525, 4.514815], [1.529293, 10.044055, 7.538677], [1.567463, 10.094459, 10.599154], [4.353871, 1.082357, -0.096793], [4.359802, 1.10526, 2.996404], [4.359147, 1.108296, 6.019754], [4.365134, 1.103329, 9.084665], [-1.448562, 10.832229, 3.006006], [-1.46156, 10.830242, 6.019754], [-1.450901, 10.85304, 9.050565], [-0.041468, 4.774572, 1.512181], [-0.025392, 4.829126, 4.514815], [-0.027729, 4.839863, 7.529278], [2.861965, 6.928143, 1.521439], [2.881826, 6.976373, 4.514815], [2.879594, 6.96575, 7.530913], [2.883406, 7.027657, 10.489967], [0.164738, 1.827273, 12.114295], [0.145768, 1.763473, 15.209702], [0.14786, 1.822397, 18.318372], [2.753646, 1.880237, 12.069398], [2.730091, 1.828496, 15.209702], [2.742912, 1.860699, 18.337813], [2.762711, 2.062201, -0.055773], [0.038911, 5.719241, 12.089576], [0.08086, 5.777494, 15.209702], [0.007691, 5.714445, 18.356862], [2.83625, 6.138457, 12.109535], [2.831987, 6.11677, 15.209702], [2.781249, 6.102593, 18.29756], [2.820823, 5.917195, -0.041765], [0.188153, 10.004757, 12.152156], [0.20731, 10.056605, 15.209702], [0.203486, 10.023048, 18.31901], [2.727185, 10.048413, 12.173776], [2.676841, 10.110533, 15.209702], [2.690321, 10.09845, 18.30257], [2.72134, 10.049477, -0.117931], [4.332626, 0.106119, 10.633934], [4.340874, 0.111945, 13.656658], [4.335974, 0.114774, 16.76808], [4.337065, 0.075562, 19.798624], [1.492185, 3.673292, 13.638706], [1.464657, 3.661762, 16.76808], [1.540249, 3.74218, 19.979039], [4.21142, 3.953466, 10.330303], [4.29504, 3.830821, 13.633803], [4.296763, 3.858793, 16.76808], [4.169648, 3.925161, 20.09222], [-1.396121, 8.048025, 13.639977], [-1.407776, 8.064167, 16.76808], [-1.449178, 7.987377, 19.881784], [1.355932, 8.073518, 10.457624], [1.396314, 8.205089, 13.643088], [1.417323, 8.223108, 16.76808], [1.403571, 8.159956, 19.882784], [-1.436226, 11.873542, 13.65967], [-1.449394, 11.843774, 16.76808], [-1.419123, 11.905234, 19.857248], [2.98742, 4.027366, 12.029477], [2.943137, 3.968945, 15.209702], [2.972863, 4.000054, 18.374065], [-0.078861, 7.845054, 12.046246], [-0.047449, 7.909539, 15.209702], [-0.060763, 7.85455, 18.338125], [-0.106086, 7.859463, 0.01542], [1.364569, 1.829783, 10.60685], [1.291218, 1.775901, 13.679786], [1.278497, 1.741991, 16.76808], [1.351014, 1.825584, 19.829465], [1.552715, 10.15469, 13.673418], [1.56791, 10.180794, 16.76808], [1.556205, 10.124009, 19.825987], [4.36267, 1.040863, 12.141344], [4.339036, 0.994394, 15.209702], [4.353856, 1.018125, 18.297751], [-1.450628, 10.896525, 12.115912], [-1.466101, 10.881719, 15.209702], [-1.456203, 10.875443, 18.327062], [-1.457159, 10.891367, -0.066368], [0.002717, 4.795096, 10.484953], [0.015894, 4.766777, 13.659148], [0.01287, 4.787979, 16.76808], [-0.022814, 4.721667, 19.930173], [2.876087, 7.125785, 13.661046], [2.881037, 7.112582, 16.76808], [2.847618, 7.011285, 19.905598]]}}, "run_times": ["r²SCAN relaxation of a strained layer in the DFT code (20 atoms): 64 s on 16 vCPUs (AMD EPYC).", "r²SCAN bands and permittivity of a strained layer in the DFT code (20 atoms): 416 s on 16 vCPUs (AMD EPYC).", "r²SCAN, HSE06, dielectric-dependent hybrid and spin–orbit levels of a strained layer in the DFT code (20 atoms): 196 s on 16 vCPUs (Intel Xeon).", "r²SCAN relaxation of a strained layer in the DFT code (20 atoms): 46 s on 16 vCPUs (AMD EPYC).", "r²SCAN bands and permittivity of a strained layer in the DFT code (20 atoms): 107 s on 16 vCPUs (AMD EPYC).", "r²SCAN, HSE06, dielectric-dependent hybrid and spin–orbit levels of a strained layer in the DFT code (20 atoms): 70 s on 16 vCPUs (AMD EPYC).", "r²SCAN relaxation of the superlattice (140 atoms): 223 s on 16 vCPUs (Intel Xeon)."]}